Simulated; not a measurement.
{"formula": "Ca4CoSn8", "space_group": "Pmm2", "property": "Bader charges", "method": {"name": "r²SCAN, with Bader's analysis of the density", "program": "our DFT code", "known_error": "In our tests on over 100 crystals, our DFT code's and VASP's mean charges of an element differed by 0.01 e in the median, and by about 0.3 e at most, in perchlorates, where our DFT code's match a calculation with all the electrons."}, "notes": ["Sites are numbered by element in the order of the structure's list, and are given only where an element's atoms differ by 0.05 e or more.", "A Bader charge is not an oxidation state: in a salt it's usually smaller, and in an alloy it also counts how the atoms share the space.", "Our own script averages the atoms' charges, and gives any maximum of the density on a bond between two like atoms of a non-metal or metalloid to those atoms.", "Electrons between the atoms, as in an electride, count as an atom's unless the density has a maximum there.", "The values leave out spin–orbit coupling.", "The remaining notes are on the crystal's structure and ground state.", "r²SCAN puts the magnetic metals Cr, Fe and Co too low in energy beside many of their compounds, so one that has been made can seem unstable, most of all where that element is among its competing phases."], "structure": {"cell": {"a": 4.522, "b": 4.644, "c": 16.159}, "sites": [["Ca", "1a", 0, 0, 0], ["Ca", "1b", 0, 0.5, 0.4898], ["Ca", "1c", 0.5, 0, 0.1789], ["Ca", "1d", 0.5, 0.5, 0.6942], ["Co", "1a", 0, 0, 0.7994], ["Sn", "1a", 0, 0, 0.3391], ["Sn", "1a", 0, 0, 0.6453], ["Sn", "1b", 0, 0.5, 0.1565], ["Sn", "1b", 0, 0.5, 0.8603], ["Sn", "1c", 0.5, 0, 0.5283], ["Sn", "1c", 0.5, 0, 0.8524], ["Sn", "1d", 0.5, 0.5, 0.0195], ["Sn", "1d", 0.5, 0.5, 0.3228]], "relaxed_in": "r²SCAN", "starting_structure": "a calculated one from the Alexandria database"}, "values": {"mean_charges_e": {"Ca": 1.34, "Co": -0.64, "Sn": -0.59}, "charges_of_unlike_sites_e": {"Ca1": 1.3, "Ca2": 1.35, "Ca3": 1.31, "Ca4": 1.39, "Sn1": -0.43, "Sn2": -0.86, "Sn3": -0.89, "Sn4": -0.2, "Sn5": -0.86, "Sn6": -0.16, "Sn7": -0.88, "Sn8": -0.44}, "mean_basin_volumes_Å3": {"Ca": 14.8, "Co": 17.0, "Sn": 32.9}}, "ground_state": {"method": "r²SCAN", "program": "our DFT code", "energy_above_hull_meV_per_atom": 106, "magnetic_order": "none"}, "run_times": {"this_property": ["Our DFT code, r²SCAN single point with Bader charges (13 atoms, 256 k-points): 36 s on 16 vCPUs (AMD EPYC)."]}}